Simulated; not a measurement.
{"reaction": "Mg(nPr)Cl → MgCl + nPr", "what": "Loss of nPr from chloro(propyl)magnesium as a radical, in the gas", "ligands": {"nPr": "propyl"}, "about": "Each species is calculated as one uncharged molecule in vacuum, in its lowest form found, whatever its form in a real solid, liquid or vapour. Molecules are chosen to fill series, and some have never been made.", "series": ["Loss of nPr from M(nPr)Cl as a radical, in the gas", "Loss of X from MgClX as a radical, in the gas", "Loss of nPr from Mg(nPr)Z as a radical, in the gas"], "method": {"program": "The DFT code, in Gaussian basis sets, with all electrons and scalar relativity (X2C).", "structures": "Shapes, conformers and spins were searched with the learned potential OrbMol-v2. The lowest few of each spin were then relaxed in PBE0-D3(BJ), which also gave the harmonic vibrations. That used x2c-TZVPPall on C and H, and the energies' basis on other atoms.", "energies": "Single points on those structures, each with a search for lower electronic states, in x2c-TZVPPall (quadruple zeta from K on) with added diffuse functions, and with no counterpoise correction. Open shells are unrestricted, and so is a singlet where that lowers it. Each species has the spin that is lowest in ωB97M-V, which is the main method. ωB97M(2) is a double hybrid.", "CCSD(T)": "On restricted Hartree–Fock orbitals, in x2c-TZVPPall, plus MP2's change on going to x2c-QZVPPall with added diffuse functions. Hf to Hg instead have cc-pwCVTZ-PP and cc-pwCVQZ-PP, with core potentials. The valence is correlated, with any shells just under it, and the rest is frozen. It isn't extrapolated to a complete basis.", "thermal_terms": "An ideal gas at 1 bar, of rigid rotors with PBE0-D3(BJ)'s unscaled harmonic vibrations. The entropy of modes under about 100 cm⁻¹ is damped by Grimme's formula. Only one conformer counts, so entropies and free energies of floppy molecules are rough. All the methods share these terms, and the spin–orbit shift.", "charges_and_bond_orders": "Intrinsic charges and spin populations come from the DFT code's own form of intrinsic atomic orbitals, and bond orders are Wiberg–Mayer indices in similar orbitals.", "spin_orbit_coupling": "Only degenerate radicals' first-order lowering is counted, from their PBE0 orbitals, or for a free atom from the DFT code's built-in PBE atom."}, "check_against_measurements": "This reaction counts as unchecked, as the check had too few cases like it. On 36 measured main-group bond enthalpies (nearly all to H, halogens or alkyls, and none of them to Ga or In), ωB97M-V is off by a mean of 10 kJ/mol (3.1%), and passes the marks that were set beforehand.", "check_of_the_search": "Of 139 random reactions that were searched again, with 2.5 times the effort and other random starts, 0 of 263 species and 2 of 32 saddles came out over 4 kJ/mol lower. The largest fall in a barrier was 41 kJ/mol (13%). The reaction enthalpies moved by a mean of 0.1 kJ/mol (0.04%). That leaves out 1 whose repeat hadn't ended.", "products_less_reactants": {"enthalpy_at_298_K_kJ_per_mol": {"ωB97M-V": 251.2, "PBE0-D3(BJ)": 227.7, "r²SCAN-D4": 214.5, "ωB97M(2)": 237.8, "CCSD(T)": 245.3}, "agreement": "The 5 values agree on its sign. They span 37 kJ/mol, or 15% of ωB97M-V's.", "its_parts_kJ_per_mol": {"ωB97M-V electronic energy": 259.7, "spin–orbit shift": 0.0, "PBE0-D3(BJ) zero-point energy": -11.1, "heating to 298 K": 2.6}, "PBE0-D3(BJ)_entropy_at_298_K_J_per_mol_K": 156, "ωB97M-V_Gibbs_energy_at_1_bar_kJ_per_mol": {"298 K": 205, "500 K": 171, "700 K": 138}, "D3(BJ)_dispersion's_part_of_PBE0's_value_kJ_per_mol": 6.4}, "the_broken_bond_in_PBE0-D3(BJ)": {"ligand": "nPr", "distances_Å": {"Mg–C": 2.086}, "bond_order": 0.57, "relaxed_force_constant_N_per_m": 156, "ligand's_intrinsic_charge_e": -0.62, "ligand's_Bader_charge_e": -0.72, "electronic_energy_to_part_the_unrelaxed_fragments_kJ_per_mol": 273, "their_relaxation_afterwards_kJ_per_mol": {"the rest": 0, "the ligand": -38}}, "ceilings_on_the_rate": {"method": "A rough ceiling, as no path was searched: the equilibrium constant, times the rate at which the two products would rejoin if every collision of hard spheres 5 Å across did so, and at most kT/h. A barrier to rejoining, a change of spin or the need to line up makes the real rate lower, perhaps by powers of ten. It's the forward rate alone, in the high-pressure limit, so a small molecule at a reactor's pressure can be far slower, and a surface far faster. The rates aren't checked against measurements, and an error of 10 kJ/mol changes one 8-fold at 300 °C. The methods share their entropies, whose error can be tenfold too, and isn't in the spread.", "200 °C": {"log10_of_the_rate_per_s": {"ωB97M-V": -9.5, "PBE0-D3(BJ)": -6.9, "r²SCAN-D4": -5.5, "ωB97M(2)": -8.1, "CCSD(T)": -8.9}, "spread_across_methods_in_powers_of_ten": 4.1, "in_ωB97M-V": {"set_by": "the products' parting", "ΔH_kJ_per_mol": 251, "log10_of_the_prefactor_of_exp(−ΔH/RT)_per_s": 18.2}}, "300 °C": {"log10_of_the_rate_per_s": {"ωB97M-V": -4.7, "PBE0-D3(BJ)": -2.5, "r²SCAN-D4": -1.3, "ωB97M(2)": -3.5, "CCSD(T)": -4.1}, "spread_across_methods_in_powers_of_ten": 3.4, "in_ωB97M-V": {"set_by": "the products' parting", "ΔH_kJ_per_mol": 250, "log10_of_the_prefactor_of_exp(−ΔH/RT)_per_s": 18.1}}, "400 °C": {"log10_of_the_rate_per_s": {"ωB97M-V": -1.3, "PBE0-D3(BJ)": 0.5, "r²SCAN-D4": 1.6, "ωB97M(2)": -0.2, "CCSD(T)": -0.8}, "spread_across_methods_in_powers_of_ten": 2.9, "in_ωB97M-V": {"set_by": "the products' parting", "ΔH_kJ_per_mol": 250, "log10_of_the_prefactor_of_exp(−ΔH/RT)_per_s": 18.1}}}, "species": [{"species": "Mg(nPr)Cl", "name": "chloro(propyl)magnesium", "formula": "C3H7ClMg", "spin": "singlet", "starts_relaxed": {"by the learned potential": 32, "by DFT, until clearly higher": 2}, "in_PBE0-D3(BJ)": {"bonds_to_the_centre": [{"ligand": "nPr", "count": 1, "distances_Å": {"Mg–C": 2.086}, "bond_order": 0.57, "relaxed_force_constant_N_per_m": 156, "ligand's_intrinsic_charge_e": -0.62}, {"ligand": "Cl", "count": 1, "distances_Å": {"Mg–Cl": 2.196}, "bond_order": 0.33, "relaxed_force_constant_N_per_m": 188, "ligand's_intrinsic_charge_e": -0.82}], "angles_degrees": {"C–Mg–Cl": [179]}, "centre's_charge_e": {"intrinsic": 1.45, "Bader": 1.59}, "dipole_moment_D": 2.7, "highest_filled_level_eV": -6.98, "orbital_gap_eV": 5.94, "zero_point_energy_kJ_per_mol": 245.4, "entropy_at_298_K_J_per_mol_K": 364, "strongest_harmonic_infrared_bands_[cm⁻¹,km/mol]": [[122, 35], [578, 76], [619, 67], [3009, 54], [3081, 80]], "atoms_Å": "Mg 0.000 0.000 0.000; C 2.820 1.611 -0.178; C 2.687 0.805 1.103; C 1.811 -0.436 0.939; H 3.488 2.468 -0.063; H 3.208 0.994 -0.993; H 1.849 2.011 -0.504; H 3.693 0.526 1.442; H 2.280 1.449 1.889; H 2.329 -1.175 0.315; H 1.644 -0.927 1.903; Cl -1.903 0.478 -0.988"}}, {"species": "MgCl", "name": "magnesium monochloride", "formula": "ClMg", "spin": "doublet", "⟨S²⟩_in_ωB97M-V": 0.751, "starts_relaxed": {"by the learned potential": 8, "by DFT, until clearly higher": 1}, "in_PBE0-D3(BJ)": {"bonds_to_the_centre": [{"ligand": "Cl", "count": 1, "distances_Å": {"Mg–Cl": 2.211}, "bond_order": 0.33, "relaxed_force_constant_N_per_m": 173, "ligand's_intrinsic_charge_e": -0.87}], "centre's_charge_e": {"intrinsic": 0.87, "Bader": 0.87}, "centre's_intrinsic_spin_population": 0.88, "dipole_moment_D": 3.41, "highest_filled_level_eV": -5.79, "orbital_gap_eV": 2.95, "zero_point_energy_kJ_per_mol": 2.7, "entropy_at_298_K_J_per_mol_K": 234, "strongest_harmonic_infrared_bands_[cm⁻¹,km/mol]": [[452, 73]], "atoms_Å": "Mg 0.000 0.000 0.000; Cl 0.024 0.766 2.074"}}, {"species": "nPr", "name": "propyl radical", "formula": "C3H7", "smiles": "[CH2]CC", "spin": "doublet", "⟨S²⟩_in_ωB97M-V": 0.753}], "run_times": ["search over shapes, conformers and spins, with the learned potential OrbMol-v2, 3 runs (2 to 12 atoms): 18 to 52 s each on 4 vCPUs (AMD EPYC).", "PBE0-D3(BJ) relaxations and vibrations, in the DFT code, 3 runs (2 to 12 atoms): 15 to 128 s each on 4 vCPUs (AMD EPYC).", "single points in four functionals, with PBE0's charges and bond orders, in the DFT code, 3 runs (2 to 12 atoms): 14 to 97 s each on 4 vCPUs (AMD EPYC).", "CCSD(T) in a triple-zeta basis, and MP2 in a quadruple-zeta one, in the DFT code (12 atoms): 41 s on 16 vCPUs (AMD EPYC).", "CCSD(T) in a triple-zeta basis, and MP2 in a quadruple-zeta one, in the DFT code (2 atoms): 9 s on 4 vCPUs (AMD EPYC).", "CCSD(T) in a triple-zeta basis, and MP2 in a quadruple-zeta one, in the DFT code (10 atoms): 22 s on 8 vCPUs (AMD EPYC).", "PBE0-D3(BJ) single points of the two unrelaxed fragments, in the DFT code (2 atoms): 7 s on 4 vCPUs (AMD EPYC)."]}